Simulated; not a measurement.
{"formula": "Sn6AsTe3S2", "space_group": "C2/m", "property": "Mössbauer parameters", "of": {"nucleus": "119Sn"}, "method": {"name": "r²SCAN+rVV10", "program": "dft", "known_error": "In our tests its isomer shifts missed 27 measured ones by 0.12 mm/s on average, and its splittings were typically a quarter off, and too large for tin(II)."}, "notes": ["The parameters are for atoms at rest. Velocities are for the γ ray of 23.87 keV. The splitting has the sign of eQVzz, for the excited level's tabulated quadrupole moment Q of −132 mb (Stone, IAEA, INDC(NDS)-0833, 2021). A site's number counts its element's sites in the structure's order.", "The isomer shift is against CaSnO₃ or SnO₂, from the density at the nucleus by a straight line that is fitted to the measured shifts of 27 sites. How well it ranks similar crystals hasn't been tested.", "Spin–orbit coupling is left out, which can move the gradients at and beside Sn and Te. In our tests it moved some heavy elements' by next to nothing, and Bi's in Bi₂Se₃ by over half."], "structure": {"cell": {"a": 7.383, "b": 12.784, "c": 7.388, "beta": 109.37}, "sites": [["Sn", "4i", 0.2537, 0, 0.7727], ["Sn", "8j", 0.2396, 0.1652, 0.2223], ["As", "2a", 0, 0, 0], ["Te", "2d", 0, 0.5, 0.5], ["Te", "4h", 0, 0.1644, 0.5], ["S", "4g", 0, 0.3299, 0]], "relaxed_in": "r²SCAN+rVV10", "starting_structure": "a calculated one from the Alexandria database"}, "values": {"sites": {"Sn1": {"isomer_shift_mm_per_s": 3.33, "quadrupole_splitting_mm_per_s": 0.65, "Vzz_1e21_V_per_m2": -7.82, "asymmetry": 0.01, "Vzz_axis": "along its bonds to As and Te"}, "Sn2": {"isomer_shift_mm_per_s": 3.38, "quadrupole_splitting_mm_per_s": 0.62, "Vzz_1e21_V_per_m2": -7.51, "asymmetry": 0.09, "Vzz_axis": "along its bonds to As and Te"}}, "mean_isomer_shift_mm_per_s": 3.37}, "ground_state": {"method": "r²SCAN+rVV10", "program": "dft", "energy_above_hull_meV_per_atom": 62, "magnetic_order": "none"}, "notes_on_the_results": {"notes": ["By Löwdin's projections, Sn1's valence shell holds 1.81 s and 1.93 p electrons, of which the p orbital along the axis of Vzz holds 0.69 electrons, and the two across it 0.62 each on average; Sn2's valence shell holds 1.82 s and 1.90 p electrons, of which the p orbital along the axis of Vzz holds 0.68 electrons, and the two across it 0.61 each on average. These counts move charge from anions to cations, so they compare only between sites with like neighbours, and to about 0.03 electron. In our tests an imbalance of under 0.2 electron followed the gradient poorly. In a few test crystals an s electron was worth about +3.6 mm/s of shift, and a p electron −0.4."]}, "run_times": {"this_property": ["r²SCAN+rVV10 single point with electric field gradients, 2 runs (12 atoms): 14 s (256 k-points) and 24 s (576 k-points) on 16 vCPUs.", "r²SCAN+rVV10 single point (12 atoms, 288 k-points): 28 s on 16 vCPUs (AMD EPYC).", "Together these used 18 vCPU-minutes."]}}